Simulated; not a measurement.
{"formula": "Tl2Ni(H2P2O7)2·2H2O", "space_group": "P-1", "property": "electric field gradients and quadrupole couplings", "method": {"name": "r²SCAN+U+rVV10 (U = 2.4 eV on Ni)", "program": "our DFT code", "known_error": "In our tests on 74 crystals, none a known magnet or with a U, 83 quadrupole couplings lay typically 10% from the measured ones, but small ones can be far off, and in four salts with nearly degenerate d orbitals Fe's Mössbauer splittings were mostly 1.6 to 3 times too large."}, "notes": ["The gradients are for atoms at rest. Vzz is the tensor's principal value of largest size. A coupling is the size of eQVzz/h, for the isotope's tabulated quadrupole moment Q (Stone, IAEA, INDC(NDS)-0833, 2021). A site's number counts its element's sites in the structure's order.", "Spin–orbit coupling is left out, which can move the gradients at and beside Tl. In our tests it moved some heavy elements' by next to nothing, and Bi's in Bi₂Se₃ by over half.", "The gradient at Ni is less sure than the known error says. In our repeats of gradients over 0.3 × 10²¹ V/m² that passed our other checks, our DFT code's and VASP's sizes differed by over a quarter at 17 of 48 sites of Ni and 12 of 44 of Ir, against 4% of all others.", "We haven't compared a gradient at Tl with measurement, so the known error doesn't cover it.", "The gradients are those of the magnetic state, whose order, uneven filling of the orbitals or slight distortion can give a site a gradient or an asymmetry that the structure's symmetry forbids. Where it makes a site's atoms differ, the largest is given. An NQR line leaves out the hyperfine field of that order, which would split it.", "Our tests had no ²H. Where water or a CH₃, NH₃ or NH₄ group turns, a measured coupling is an average, and can be far smaller.", "The remaining notes are on the crystal's structure and ground state.", "In our tests on oxides of divalent Mn or Ni, the gap in r²SCAN with a U was mostly too narrow, by up to 1.8 eV.", "With spin–orbit coupling a gap in r²SCAN+U+rVV10 is usually too narrow, so it needn't be nearer the real one than the gap without.", "r²SCAN+U+rVV10 can choose the wrong magnetic order, or give one to a crystal that really has none."], "caution": "Some of these results are doubtful; see the notes after them.", "structure": {"cell": {"a": 6.87, "b": 7.221, "c": 7.588, "alpha": 80.85, "beta": 70.3, "gamma": 85.49}, "sites": [["Tl", "2i", 0.4102, 0.7844, 0.1981], ["Ni", "1a", 0, 0, 0], ["H", "2i", 0.1117, 0.3312, 0.803], ["H", "2i", 0.1097, 0.1931, 0.6603], ["H", "2i", 0.2406, 0.4681, 0.0513], ["H", "2i", 0.4118, 0.2279, 0.4342], ["P", "2i", 0.1488, 0.2286, 0.2713], ["P", "2i", 0.2689, 0.7027, 0.7372], ["O", "2i", 0.0406, 0.2244, 0.7886], ["O", "2i", 0.0946, 0.7324, 0.6346], ["O", "2i", 0.1842, 0.1104, 0.1162], ["O", "2i", 0.2368, 0.51, 0.8527], ["O", "2i", 0.2238, 0.1455, 0.432], ["O", "2i", 0.2496, 0.4238, 0.184], ["O", "2i", 0.2627, 0.8629, 0.8436], ["O", "2i", 0.4651, 0.7058, 0.558]], "relaxed_in": "r²SCAN+U+rVV10 (U = 2.4 eV on Ni)", "starting_structure": "a calculated one from the Materials Project"}, "values": {"sites": {"Tl": {"Vzz_1e21_V_per_m2": -6.38, "asymmetry": 0.07}, "Ni": {"Vzz_1e21_V_per_m2": -1.56, "asymmetry": 0.47, "isotope": "61Ni", "quadrupole_coupling_size_MHz": 6.12, "highest_NQR_line_MHz": 3.17}, "H1": {"Vzz_1e21_V_per_m2": 3.29, "asymmetry": 0.12, "isotope": "2H", "quadrupole_coupling_size_MHz": 0.227, "highest_NQR_line_MHz": 0.177}, "H2": {"Vzz_1e21_V_per_m2": 3.29, "asymmetry": 0.13, "isotope": "2H", "quadrupole_coupling_size_MHz": 0.228, "highest_NQR_line_MHz": 0.178}, "H3": {"Vzz_1e21_V_per_m2": 1.98, "asymmetry": 0.18, "isotope": "2H", "quadrupole_coupling_size_MHz": 0.137, "highest_NQR_line_MHz": 0.109}, "H4": {"Vzz_1e21_V_per_m2": 2.03, "asymmetry": 0.16, "isotope": "2H", "quadrupole_coupling_size_MHz": 0.14, "highest_NQR_line_MHz": 0.111}, "P1": {"Vzz_1e21_V_per_m2": -5.04, "asymmetry": 0.99}, "P2": {"Vzz_1e21_V_per_m2": 5.62, "asymmetry": 0.72}, "O1": {"Vzz_1e21_V_per_m2": -12.7, "asymmetry": 0.75, "Vzz_axis": "at 84° to the line to its nearest atom, an H", "isotope": "17O", "quadrupole_coupling_size_MHz": 7.83, "highest_NQR_line_MHz": 2.16}, "O2": {"Vzz_1e21_V_per_m2": 12.5, "asymmetry": 0.59, "Vzz_axis": "at 26° to its shortest bond (to P)", "isotope": "17O", "quadrupole_coupling_size_MHz": 7.74, "highest_NQR_line_MHz": 2.19}, "O3": {"Vzz_1e21_V_per_m2": 8.38, "asymmetry": 0.33, "Vzz_axis": "towards a neighbouring P", "isotope": "17O", "quadrupole_coupling_size_MHz": 5.19, "highest_NQR_line_MHz": 1.52}, "O4": {"Vzz_1e21_V_per_m2": 8.22, "asymmetry": 0.28, "Vzz_axis": "towards a neighbouring P", "isotope": "17O", "quadrupole_coupling_size_MHz": 5.09, "highest_NQR_line_MHz": 1.5}, "O5": {"Vzz_1e21_V_per_m2": 8.18, "asymmetry": 0.15, "Vzz_axis": "towards a neighbouring P", "isotope": "17O", "quadrupole_coupling_size_MHz": 5.06, "highest_NQR_line_MHz": 1.51}, "O6": {"Vzz_1e21_V_per_m2": 10.7, "asymmetry": 0.81, "Vzz_axis": "at 39° to the line to its nearest atom, an H", "isotope": "17O", "quadrupole_coupling_size_MHz": 6.65, "highest_NQR_line_MHz": 1.82}, "O7": {"Vzz_1e21_V_per_m2": 8.34, "asymmetry": 0.55, "Vzz_axis": "towards a neighbouring P", "isotope": "17O", "quadrupole_coupling_size_MHz": 5.16, "highest_NQR_line_MHz": 1.47}, "O8": {"Vzz_1e21_V_per_m2": 10.9, "asymmetry": 0.85, "Vzz_axis": "at 38° to the line to its nearest atom, an H", "isotope": "17O", "quadrupole_coupling_size_MHz": 6.77, "highest_NQR_line_MHz": 1.84}}}, "ground_state": {"method": "r²SCAN+U+rVV10", "program": "our DFT code", "energy_above_hull_meV_per_atom": 0, "magnetic_order": "ferromagnetic", "kind_of_order_is_decided_in_this_method": false}, "notes_on_the_results": {"notes": ["By Löwdin's projections, O1's p orbital along the axis of Vzz holds 1.91 electrons, and the two across it 1.58 each on average; O2's p orbital along the axis of Vzz holds 1.48 electrons, and the two across it 1.80 each on average; O8's p orbital along the axis of Vzz holds 1.48 electrons, and the two across it 1.79 each on average. These counts move charge from anions to cations, so they compare only between sites with like neighbours, and to about 0.03 electron. In our tests such counts followed large changes of a gradient, but not always those of about 10%.", "Where the asymmetry is near 1, Vzz's sign and axis say little.", "The remaining notes are on the crystal's structure and ground state.", "The crystal's strongest bonds, judged by their lengths, formed layers before its relaxation, and now form a three-dimensional network.", "The magnetic order is undecided, since the lowest states are too close to rank with confidence.", "The gap depends on the order: in r²SCAN+U+rVV10 and on the same k-points, another state, with opposed spins and no net moment, has a gap that is 0.06 eV wider."]}, "run_times": {"this_property": ["Our DFT code, r²SCAN+U+rVV10 single point with electric field gradients (31 atoms, 144 k-points, spin-polarised): 69 s on 16 vCPUs (AMD EPYC).", "Our DFT code, r²SCAN+U+rVV10 single point (31 atoms, 144 k-points, spin-polarised): 77 s on 16 vCPUs (AMD EPYC).", "Together these used 39 vCPU-minutes."]}}